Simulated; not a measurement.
{"formula": "Sr2IrO4", "space_group": "I4_1/acd", "property": "core-level shift in X-ray photoemission", "of": {"line": "O 1s", "reference": "IrO₂, in space group 136"}, "method": {"name": "r²SCAN without spin–orbit coupling, with a core electron lifted to the Fermi level on one atom in a supercell of 112 atoms, and the valence electrons relaxed (ΔSCF). Our own script subtracts the reference crystal's result", "program": "VASP 6.6.1 (and our DFT code for the ground state's spin–orbit coupling)", "known_error": "Our only tests on magnets were ten lines of Fe, Co, Ni, NiO, Co₃Sn₂S₂, CuBi₂O₄ and VN (to which r²SCAN gives moments), of which divalent Cu's lay 1.5 eV below the measured one, and the others from 0.7 below to 0.4 above, while in ionic oxides without moments most lines were about 1 eV too high."}, "notes": ["The spins were started in the crystal's ferromagnetic order. The reference, IrO₂, is calculated with no moments allowed, so any shift includes what the moments themselves do.", "The sites of O are numbered as the structure lists them, and a value without a site is the mean over its atoms.", "A positive shift is a higher binding energy than the reference's. The initial-state part is from the level's depth in the ground state, and the screening part is positive where the hole is screened less well than in the reference. Satellites, vibrations and surfaces are left out.", "The level's depth is from the crystal's own cell, and the screening part from two runs of the supercell with the same settings, with the hole and without. There the hole's atom is a species of its own, and the others may have softer PAW files.", "The reference was calculated at its measured structure.", "The remaining notes are on the crystal's structure and ground state.", "Without a U, r²SCAN can turn an insulating oxide or halide with moments into a metal.", "The magnetic orders were compared without spin–orbit coupling, which is strong on Ir, and can change which is lowest.", "r²SCAN can give a metal moments that are too large, or that the real one lacks, and can choose the wrong order."], "caution": "Some of these results are doubtful; see the notes after them.", "values": {"binding_energy_from_the_fermi_level_eV": 529.07, "binding_energy_shift_eV": -0.93, "initial_state_part_eV": -1.43, "screening_part_eV": 0.5, "binding_energy_from_the_fermi_level_by_site_eV": {"O1": 528.82, "O2": 529.32}, "binding_energy_shift_by_site_eV": {"O1": -1.18, "O2": -0.68}, "initial_state_part_by_site_eV": {"O1": -1.84, "O2": -1.01}, "screening_part_by_site_eV": {"O1": 0.67, "O2": 0.33}, "counted_from": "the Fermi level", "reference_counted_from": "the Fermi level"}, "structure": {"origin_choice": 2, "cell": {"a": 5.475, "c": 25.923}, "sites": [["Sr", "16d", 0, 0.25, 0.0504], ["Ir", "8a", 0, 0.25, 0.375], ["O", "16d", 0, 0.25, 0.2952], ["O", "16f", 0.1963, 0.4463, 0.125]], "relaxed_in": "r²SCAN", "starting_structure": "a measured one from the Crystallography Open Database"}, "ground_state": {"method": "r²SCAN", "program": "Our DFT code, and our DFT code for spin–orbit coupling, in r²SCAN's locally collinear form", "energy_above_hull_meV_per_atom": 7, "magnetic_order": "ferromagnetic", "kind_of_order_is_decided_in_this_method": false}, "notes_on_the_results": {"notes": ["A magnetic oxide or halide that has no gap here may be a false metal, whose orbitals can rearrange throughout the supercell once the hole lowers the symmetry, and so make the hole too cheap. A cell of 56 atoms gives the same cost within 0.1 eV, which shows no sign of such a rearrangement. It doesn't tell whether the real crystal has a gap.", "The remaining notes are on the crystal's structure and ground state.", "The magnetic order is undecided, since the lowest states are too close to rank with confidence.", "The Ir ions lie on a symmetry axis and, by a rough count from the net moment, may have their d level partly filled. Uniform strains that split it led to no clearly lower state, but no run started from a Jahn–Teller distortion that alternates from ion to ion. So r²SCAN could have missed a gap that needs such a distortion, or an order of the orbitals or charges.", "The ground state's Fermi level lies about 0.7 eV below a gap of about 0.8 eV, with 4 holes between them for every 28 atoms.", "Spin–orbit coupling takes the ground state's largest spin moment from 0.46 to 0.21 μB.", "The run with the coupling was started afresh, and also from larger moments. The starts ended within 0.1 meV per atom of each other, and the first is given.", "With spin–orbit coupling, Ir's spin density can point many ways within each atom, and r²SCAN has no unique form for that. The run with it takes the locally collinear form, which follows the spin's direction at each point. The gap and Ir's spin can depend strongly on that choice, and on the code. The projected form, which is our DFT code's default and takes only the spin along one axis, tends to give narrower gaps, and the multicollinear form wider ones. None is known to be the most accurate."]}, "run_times": {"this_property": ["VASP, r²SCAN ground state with its core levels, 2 runs: 61 s (6 atoms, 1,408 k-points) and 13 min (28 atoms, 243 k-points, spin-polarised) on 16 vCPUs.", "VASP, r²SCAN ΔSCF core-level binding energy from a ground state and a core-hole run, 5 runs: from 15 min (48 atoms, 75 k-points) to 84 min (112 atoms, 16 k-points, spin-polarised) on 16 vCPUs, summing to 3.7 h.", "Together these used 63 vCPU-hours.", "Its runs, timed or not, include those on its reference."]}}